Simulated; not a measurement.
{"formula": "Rb2MnSnI6", "space_group": "R-3", "property": "refractive index and optical absorption", "method": {"name": "r²SCAN+U+rVV10 by independent particles, moved to HSE06's gap, without excitons, local fields, phonons or spin–orbit coupling", "program": "dft", "known_error": "We have no test on magnets, and in our tests on 54 other crystals with direct gaps over 1.2 eV, it missed the refractive index measured below the gap by 3% on average."}, "notes": ["In a magnet one shift for all transitions is crude, and those within an ion's own shell, which colour many such crystals, are missing. If p, d or f levels of I form a band edge, spin–orbit coupling mixes them, which can brighten a weak or forbidden transition, though not one that parity forbids.", "Spin–orbit coupling, which is left out, narrows the band gap by an estimated 0.10 eV, and may move the onsets by as much.", "The onsets share the error of HSE06's gap. We have no test on such magnets, and in our tests on 44 magnetic insulators of 3d metals HSE06 missed the measured gap by 0.7 eV on average.", "The remaining notes are on the crystal's structure and ground state.", "In our tests on five chlorides and bromides, the gap in r²SCAN with a U was up to 1.5 eV too narrow.", "r²SCAN+U+rVV10 can choose the wrong magnetic order, or give one to a crystal that really has none."], "caution": "Some of these results are doubtful; see the notes after them.", "structure": {"cell": {"a": 8.477, "c": 19.865}, "sites": [["Rb", "6c", 0, 0, 0.2453], ["Mn", "3a", 0, 0, 0], ["Sn", "3b", 0, 0, 0.5], ["I", "18f", 0.0164, 0.436, 0.7486]], "relaxed_in": "r²SCAN+U+rVV10 (U = 1.7 eV on Mn)", "starting_structure": "a calculated one from the Alexandria database"}, "values": {"refractive_index_at_long_wavelengths": 2.23, "electronic_permittivity": 4.95, "refractive_index_at_589_nm": 2.44, "refractive_index_at_589_nm_by_polarisation": {"across c": 2.46, "along c": 2.41}, "birefringence_at_long_wavelengths": 0.041, "birefringence_at_589_nm": 0.05, "abbe_number": null, "onset_of_direct_absorption_at_1_per_μm_eV": 2.67, "onset_above_band_gap_eV": 0.25, "onset_of_direct_absorption_at_10_per_μm_eV": 2.9, "direct_absorption_at_589_nm_per_μm": 0, "efficiency_of_an_ideal_solar_cell_0.5_μm_thick_by_direct_absorption_percent": 8.9}, "ground_state": {"method": "r²SCAN+U+rVV10", "program": "dft", "energy_above_hull_meV_per_atom": 40, "magnetic_order": "antiferromagnetic"}, "notes_on_the_results": {"notes": ["Every transition is moved up by 0.37 eV, which makes the least direct gap 2.47 eV, as in HSE06. The band gap in HSE06 is 2.43 eV, and without phonons nothing is absorbed between the two.", "The transition across r²SCAN+U+rVV10's least direct gap is forbidden or nearly so: its Kane energy 2|p|²/m is under 0.01 eV. The first transition at that point whose mean Kane energy is 1 eV or more lies 0.42 eV higher.", "The polarisations' onsets lie close together: their spread, from where one reaches 1 per μm to where all do, is 0.05 eV.", "Up to 9 eV, the mean ε₂, smoothed by 0.1 eV, has peaks of 6.2 at 3.9 eV and 6.8 at 7.6 eV.", "The mean index rises by 0.2717 from 656 to 486 nm, for an Abbe number of 5.3, which doesn't count, since the crystal absorbs at or near those wavelengths.", "Sunlight (AM1.5G) offers 7.1 mA/cm² above the band gap of 2.43 eV, of which a film 500 nm thick on a mirror, with no reflection at its front, absorbs 4.6. With only the radiative loss of a perfect absorber with that gap, a film's efficiency would be 8.9%.", "The order of its spins splits polarisations that the given structure makes alike, so the spread of the onsets is unsure, and the birefringence may owe something to that order."]}, "run_times": {"this_property": ["HSE06 single point with band energies (20 atoms, 12 k-points, bands at 8 k-points, spin-polarised): 2.5 min on 32 vCPUs (Intel Xeon).", "PBEsol+U single point (20 atoms, 4 k-points, spin-polarised): 18 s on 4 vCPUs (Intel Xeon).", "HSE06 single point (20 atoms, 12 k-points, spin-polarised): 59 s on 32 vCPUs (Intel Xeon).", "r²SCAN+U+rVV10 single point with independent-particle optics (20 atoms, 64 k-points, 296 bands, k·p interpolation between the k-points, spin-polarised): 7.6 min on 16 vCPUs (Intel Xeon).", "r²SCAN+U+rVV10 single point with independent-particle optics (20 atoms, 64 k-points, 1 k-point for the optics, 54 empty bands, spin-polarised): 3.0 min on 16 vCPUs (Intel Xeon).", "Together these used 4.7 vCPU-hours."]}}